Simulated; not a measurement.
{"formula": "La5MnOs3O16", "space_group": "P-1", "property": "a calculation that gave no result", "of": {"calculation": "a slab", "settings": {"faces": 3, "most_electrons": 3000, "hybrid_electrons": 1200, "states": true, "thickness": 12, "hybrid": true}, "face": "(0 0 1)", "cut": "1 of 2"}, "method": {"name": "a slab, for the crystal as relaxed in r²SCAN+U (U = 1.7 eV on Mn)", "program": "dft"}, "notes": ["The remaining notes are on the crystal's structure and ground state.", "With spin–orbit coupling a gap in r²SCAN+U is usually too narrow, so it needn't be nearer the real one than the gap without.", "The magnetic orders were compared without spin–orbit coupling, which is strong on Os, and can change which is lowest.", "r²SCAN+U can choose the wrong magnetic order, or give one to a crystal that really has none."], "caution": "Some of these results are doubtful; see the notes after them.", "structure": {"cell": {"a": 5.665, "b": 5.672, "c": 10.17, "alpha": 93.97, "beta": 93.65, "gamma": 90.82}, "sites": [["La", "1a", 0, 0, 0], ["La", "2i", 0.0312, 0.5043, 0.7078], ["La", "2i", 0.4911, 0.972, 0.296], ["Mn", "1h", 0.5, 0.5, 0.5], ["Os", "1b", 0, 0, 0.5], ["Os", "2i", 0.4476, 0.4462, 0.1074], ["O", "2i", 0.0771, 0.0763, 0.6877], ["O", "2i", 0.1782, 0.2912, 0.4665], ["O", "2i", 0.2137, 0.6897, 0.1309], ["O", "2i", 0.2303, 0.2234, 0.1751], ["O", "2i", 0.2962, 0.8179, 0.4953], ["O", "2i", 0.3014, 0.779, 0.8688], ["O", "2i", 0.3165, 0.3087, 0.9317], ["O", "2i", 0.4607, 0.4604, 0.7032]], "relaxed_in": "r²SCAN+U (U = 1.7 eV on Mn)", "starting_structure": "a calculated one from the Materials Project"}, "ground_state": {"method": "r²SCAN+U", "program": "dft", "energy_above_hull_meV_per_atom": 0, "magnetic_order": "antiferromagnetic"}, "notes_on_the_results": {"notes": ["Those differ slightly, which adds to the error of any difference between the runs, and can by itself fail a check.", "The slab of (0 0 1) gave no values. A run needed more time or memory than it was given.", "The remaining notes are on the crystal's structure and ground state.", "The ground state's band edges weren't searched for again with spin–orbit coupling, so its gap with that may be too wide.", "The crystal has moments on Os, which has no U, and in our tests on such compounds the gap in r²SCAN+U was typically a third of HSE06's."]}, "run_times": {"this_calculation": ["The learned potential PET-OMat, first guess at the structure, which DFT may not use (50 atoms): 13 s on 4 vCPUs (Intel Xeon).", "The learned potential PET-OMat, screening and relaxations of candidate slabs, 6 runs: from 10 s (at most 96 atoms) to 27 min (at most 200 atoms, 12 faces) on 16 vCPUs, summing to 47 min.", "r²SCAN+U relaxation in a fixed cell, 4 runs (spin-polarised, cell with vacuum): from 8.8 min (200 atoms, 3 k-points, 10 steps) to 39 min (200 atoms, 3 k-points, 21 steps) on 16 vCPUs, summing to 72 min.", "r²SCAN+U relaxation in a fixed cell, 2 runs (300 atoms, 3 k-points, spin-polarised, cell with vacuum): 6.0 min (6 steps) and 24 min (15 steps) on 32 vCPUs (AMD EPYC).", "r²SCAN+U single point, 13 runs (spin-polarised): from 55 s (50 atoms, 50 k-points) to 13 min (150 atoms, 10 k-points, cell with vacuum) on 16 vCPUs, summing to 89 min.", "r²SCAN+U single point, 5 runs (spin-polarised, cell with vacuum): from 10 min (300 atoms, 8 k-points) to 23 min (150 atoms, 30 k-points) on 32 vCPUs, summing to 79 min.", "r²SCAN+U single point with band energies, 2 runs (300 atoms, 8 k-points, bands at 11 k-points, spin-polarised, cell with vacuum): 20 to 31 min each on 32 vCPUs.", "r²SCAN+U single point with band energies, 3 runs (spin-polarised): from 40 s (50 atoms, 12 k-points, bands at 1 k-point) to 30 min (150 atoms, 10 k-points, bands at 14 k-points, cell with vacuum) on 16 vCPUs, summing to 31 min.", "r²SCAN+U single point (100 atoms, 25 k-points, spin-polarised, cell with vacuum): 20 min on 32 vCPUs (AMD EPYC).", "r²SCAN+U single point, out of memory (100 atoms, 100 k-points, spin-polarised, cell with vacuum): 71 s on 32 vCPUs (Intel Xeon).", "HSE06 single point with band energies (50 atoms, 12 k-points, bands at 6 k-points, spin-polarised): 96 s on 32 vCPUs (AMD EPYC).", "HSE06 single point (100 atoms, 3 k-points, spin-polarised, cell with vacuum): 14 min on 32 vCPUs (Intel Xeon).", "Together these used 169 vCPU-hours."]}}